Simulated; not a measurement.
{"reaction": "[Zn(H₂O)₆]²⁺ + CH₄N₂S ⇌ [Zn(CH₄N₂S)(H₂O)₅]²⁺ + H₂O", "what": "Binding of CH₄N₂S, to give Zn(II) with 1 × thiourea, at a net charge of +2", "ligand": {"name": "thiourea", "as_a_neutral_molecule": "CH₄N₂S", "SMILES_without_its_movable_protons,_and_with_its_donors_numbered": "NC(N)=[S:1]"}, "about": "An equilibrium in water at 25 °C and infinite dilution, of the sort that decides what wet etches, cleans and polishes dissolve and keep in solution. A complex here has one central atom, and is given in its lowest form found, with whatever number of bound waters that has. Ions and ligands are crossed to fill series, so many of these species would really precipitate, polymerise or react further, or form too slowly to be seen, and none of that is considered.", "series": ["Binding of CH₄N₂S, to give M(II) with 1 × thiourea, at a net charge of +2", "Binding of L, with a charge of 0, to give Zn(II) with 1 × L, at a net charge of +2", "Binding of CH₄N₂S, to give Zn(II) with n × thiourea, at a net charge of +2"], "method": {"solvent": "There are two models of the water, both inside a continuum. The fuller one gives each solute 12 explicit outer waters, beyond any that are bound to its centre. The other has no outer waters. The continuum has no hydrogen bonds, and hydrates small or highly charged ions too weakly, so without outer waters a reaction that neutralises charge is often too favourable by many powers of ten.", "structures": "The learned potential OrbMol-v2, with a cheap continuum and corrections from DFT, searched the number of bound waters, the donors, the protons' places, the shape and the conformation. The lowest forms were then relaxed in B3LYP-D4 by PySCF, in C-PCM water with SMD's radii, with def2-SVP on H to F, def2-TZVP on heavier atoms (less the main groups' f functions), and diffuse functions on N, chalcogens and halogens. They were ranked by their free energy in ωB97M-V, the main method, less 8 kJ/mol for each bound water, which is our estimate of its gain from outer waters. The lowest was given outer waters, as were any close second and any likely form with one or two more bound waters, which may last only among outer ones. The lowest of those was then taken, by that method and the potential's vibrations, or by DFT's own where those were in doubt. It's used in every method. The model with no outer waters uses the form from which that cluster was begun, which needn't be its own lowest. Except under its clusters, a species is described below as it is with no outer waters.", "outer_waters": "The learned potential searched about 250 arrangements of the outer waters on that form, and B3LYP-D4 relaxed the whole of the likeliest cluster in which the solute keeps its protons and ligands. Its vibrations are from one-sided differences of DFT's forces, less the potential's estimate of their anharmonic error. A solute X has the chemical potential of X(H₂O)₁₂, less that of (H₂O)₁₂ at a twelfth of the liquid's concentration. One minimum so stands for the liquid's many arrangements. Bound waters may come off as it relaxes, which leaves more than 12 outer ones, and those further ones are subtracted at water's own chemical potential. The solute's conformation isn't searched again among the waters, so it may keep an inner hydrogen bond that they would really open. A free ligand, or an ion with only water's ligands, usually has the mean of two or three independent searches. Any CCSD(T) value with outer waters is ωB97M-V's, plus what CCSD(T) changes in the reaction without them, in which each proton is for this counted as H₃O⁺ less H₂O. There is none if a species has another form among the waters.", "free_energies": "All methods share the terms for nuclear motion: a rigid rotor with B3LYP-D4's unscaled harmonic vibrations, from differences of its forces, with Grimme's free-rotor entropy for modes under about 100 cm⁻¹. Small imaginary wavenumbers, which waters' nearly free turns often give, count as real. The terms include the spin's multiplicity and the symmetry number, which for a complex and its clusters is that of its donors on the nearest ideal polyhedron, halved if it's chiral and its ligand isn't. A linear complex has the whole molecule's, if that is larger. Other forms, conformers and orbital degeneracy aren't counted. Solutes are at 1 mol/L, and water is the pure liquid.", "energies": "Final energies are single points by PySCF, in the def2-TZVPD basis with density fitting, in SMD's continuum of water at 25 °C, with SMD18's radii for Br and I and at least 2 Å for each metal. Elements past Kr have def2's scalar-relativistic core potentials, and there is no other relativity, no spin–orbit coupling and no counterpoise correction. The second continuum is C-PCM, with 1.2 times the van der Waals radii (1.32 Å for H, and at least 2.4 Å for metals) and no surface tensions. The values in a vacuum are on the same structures. There most ions with two or more negative charges don't bind their last electrons, which only the basis holds in. CCSD(T) is a composite estimate of its basis limit in a vacuum, with ωB97M-V's solvation energy added: Hartree–Fock in quadruple zeta, MP2's correlation extrapolated from triple and quadruple zeta (both by PySCF), and Psi4's DLPNO-CCSD(T) less its local MP2 in triple zeta, with its normal cut-offs, but for a tight one on pairs and looser ones on triples. The bases are jun-cc-pV(n+d)Z for H, B to F and Al to Cl, cc-pwCVnZ for the d block, and aug-cc-pwCVnZ less its highest diffuse shell for the heavier p block, with core potentials from Cu on. The d block's outer cores and the heavier p block's d shells are correlated, and other cores are frozen. On 14 small reactions of ours, the local approximation was 0.014 eV (0.6% of their mean size) from canonical CCSD(T) on average, and at most 0.04 eV (3%), and bound every complex a little too weakly.", "water": "With outer waters, a water molecule's chemical potential is the step from (H₂O)₁₂ to (H₂O)₁₃, by the means of about 16 searches of each. Without them, it's that of one molecule in the continuum, at 55.34 mol/L.", "properties": "Charges, spins and Wiberg's bond orders are of ωB97M-V's orbitals in SMD, in intrinsic atomic orbitals that are built on the free atoms' Hartree–Fock orbitals. The frontier levels are that calculation's too, where the lowest empty one is often a diffuse state, and the dipole is about the centre of mass.", "tests": "Of 464 species that were searched again with twice the starts, 13 came out over 14 kJ/mol lower with outer waters, which is 2.5 powers of ten in a constant, and 13 as much higher. The largest fall was 25 kJ/mol. Of 925 searches of outer waters on ions that had several, 1 ended over 25 kJ/mol above their middle one, or the lower of two. Such a stray is left out, but wouldn't be noticed in a complex with a ligand, which nearly always has only one. In 189 reactions with no outer waters, ωB97M-V/def2-QZVPPD was 2.9 kJ/mol from the main method on average (4.2% of their free energies' mean size). In 189 reactions with no outer waters, ωB97M-V by Psi4 was 0.9 kJ/mol from the main method on average (1.3% of their free energies' mean size).", "runs": "The runs below include those on rival forms, whose warnings needn't apply to the forms that are used."}, "doubts": ["Some of these results are doubtful; see the notes after them."], "results": [{"model": "with 12 outer waters", "equation": "[Zn(H₂O)₆]²⁺ + CH₄N₂S ⇌ [Zn(CH₄N₂S)(H₂O)₅]²⁺ + H₂O", "known_error": "Against 553 binding constants that were measured, or follow from measured constants, ωB97M-V's values with 12 outer waters were 2.5 powers of ten off on average (50% of their mean size), with a mean error of +1.8. The other methods' average misses were: PBE0-D3(BJ) 3.3, r²SCAN-D4 2.9, CCSD(T) 2.5 (on 131). Between like-charged cases that differ only in the ion or the ligand, the 2741 changes were off by 67% of their measured mean size, and 92% of the 1754 of a power of ten or more had the right sign. Within one oxidation state, the 2708 changes were off by 67% of their measured mean size, and 92% of the 1736 of a power of ten or more had the right sign. The check of ωB97M-V, whose marks were 2 powers of ten, 50% and 85%, was missed. For the 270 with a ligand that we class, like this one, as binding by one donor, the mean error was +0.3, with a standard deviation of 1.9. For the 78 with this case's charges, the mean error was +2.4, with a standard deviation of 1.8. For the 45 with this ion, the mean error was +2.7, with a standard deviation of 2.1. Too few have this ligand to give an error for those.", "scatter": "Independent searches of one solute's outer waters scatter by about 6 kJ/mol, which here is a standard deviation of about 1.3 in the value.", "log₁₀ K of binding": {"ωB97M-V": -0.8, "PBE0-D3(BJ)": 0.0, "r²SCAN-D4": -0.8, "CCSD(T)": -1.3}, "agreement": "The 4 methods agree in sign, and span 1.3. They share the structures and the model of the water, whose errors aren't in that spread."}, {"model": "with no outer waters", "equation": "[Zn(H₂O)₆]²⁺ + CH₄N₂S ⇌ [Zn(CH₄N₂S)(H₂O)₅]²⁺ + H₂O", "known_error": "Against 553 binding constants that were measured, or follow from measured constants, ωB97M-V's values with no outer waters were 9.3 powers of ten off on average (185% of their mean size), with a mean error of +9.3. The other methods' average misses were: PBE0-D3(BJ) 10.0, r²SCAN-D4 10.1, LC-ωPBE-D3(BJ) 10.4, CCSD(T) 9.1 (on 188). Between like-charged cases that differ only in the ion or the ligand, the 2741 changes were off by 121% of their measured mean size, and 93% of the 1754 of a power of ten or more had the right sign. Within one oxidation state, the 2708 changes were off by 120% of their measured mean size, and 93% of the 1736 of a power of ten or more had the right sign. The check of ωB97M-V, whose marks were 2 powers of ten, 50% and 85%, was missed. For the 270 with a ligand that we class, like this one, as binding by one donor, the mean error was +6.9, with a standard deviation of 5.1. For the 78 with this case's charges, the mean error was +4.3, with a standard deviation of 3.5. For the 45 with this ion, the mean error was +8.0, with a standard deviation of 5.3. Too few have this ligand to give an error for those.", "log₁₀ K of binding": {"ωB97M-V": -0.6, "PBE0-D3(BJ)": 0.5, "r²SCAN-D4": -0.3, "LC-ωPBE-D3(BJ)": 0.8, "CCSD(T)": -1.1}, "agreement": "The 5 methods differ in sign, and span 1.9. They share the structures and the model of the water, whose errors aren't in that spread.", "in_another_continuum": {"ωB97M-V in C-PCM": -1.1}}], "free_energy's_parts_kJ_per_mol": {"ωB97M-V energy in a vacuum": -118.9, "ωB97M-V SMD solvation": 96.7, "B3LYP-D4 nuclear motion, with spin and symmetry": 25.5, "total with no outer waters": 3.2, "ωB97M-V change to the model with outer waters": 1.5, "total with 12 outer waters": 4.7}, "species": [{"species": "[Zn(H₂O)₆]²⁺", "spin": "singlet", "coordination_number": 6, "shape": "octahedral", "bonds_to_the_centre": [{"donor": "H₂O", "B3LYP-D4_lengths_Å": [2.12, 2.12, 2.121, 2.125, 2.128, 2.128], "ωB97M-V_bond_orders": [0.11, 0.11, 0.11, 0.11, 0.11, 0.11]}], "ωB97M-V_charges_e": {"Zn": 1.58, "H₂O, on average": 0.07}, "most_positive_proton": {"on": "O", "ωB97M-V_charge_e": 0.436, "B3LYP-D4_bond_length_Å": 0.971}, "ωB97M-V_levels_eV": {"highest filled": -12.048, "lowest empty": 0.319}, "ωB97M-V_dipole_D": 6.14, "ωB97M-V_SMD_solvation_energy_kJ_per_mol": -912.2, "CCSD_T1_diagnostic": 0.0096, "B3LYP-D4_zero_point_energy_kJ_per_mol": 382.4, "B3LYP-D4_symmetric_stretch_of_the_bonds_to_the_centre_cm⁻¹": 347, "symmetry_number": 24, "searched": {"relaxations by the learned potential": 264, "constitutions ranked by DFT": 9, "forms that DFT began to relax": 6}, "other_forms": [{"form": "[Zn(H₂O)₅]²⁺", "spin": "singlet", "shape": "trigonal bipyramidal", "donors": {"H₂O": 5}, "free_energy_above_it_with_no_outer_waters_kJ_per_mol": {"ωB97M-V": 15.4, "PBE0-D3(BJ)": 12.4, "r²SCAN-D4": 18.5, "LC-ωPBE-D3(BJ)": 10.0}}], "its_clusters_with_outer_waters": [{"hydrogen_bonds_given_to_the_outer_waters": 12, "hydrogen_bonds_taken_from_them": 5, "ωB97M-V_charge_on_them_e": 0.56, "B3LYP-D4_bonds_to_the_centre_Å": {"H₂O": [2.102, 2.126, 2.15, 2.161, 2.169, 2.171]}, "ωB97M-V_chemical_potential_less_that_with_no_outer_waters_kJ_per_mol": -14.2}, {"hydrogen_bonds_given_to_the_outer_waters": 12, "hydrogen_bonds_taken_from_them": 5, "ωB97M-V_charge_on_them_e": 0.54, "B3LYP-D4_bonds_to_the_centre_Å": {"H₂O": [2.125, 2.137, 2.139, 2.141, 2.162, 2.184]}, "ωB97M-V_chemical_potential_less_that_with_no_outer_waters_kJ_per_mol": -15.3}, {"hydrogen_bonds_given_to_the_outer_waters": 11, "hydrogen_bonds_taken_from_them": 4, "ωB97M-V_charge_on_them_e": 0.56, "B3LYP-D4_bonds_to_the_centre_Å": {"H₂O": [2.119, 2.123, 2.126, 2.138, 2.162, 2.198]}, "ωB97M-V_chemical_potential_less_that_with_no_outer_waters_kJ_per_mol": -17.9}]}, {"species": "CH₄N₂S", "spin": "singlet", "most_positive_proton": {"on": "N", "ωB97M-V_charge_e": 0.351, "B3LYP-D4_bond_length_Å": 1.014}, "ωB97M-V_most_negative_donor's_charge_e": -0.47, "ωB97M-V_levels_eV": {"highest filled": -8.419, "lowest empty": 1.038}, "ωB97M-V_dipole_D": 8.15, "ωB97M-V_SMD_solvation_energy_kJ_per_mol": -62.2, "CCSD_T1_diagnostic": 0.0156, "B3LYP-D4_zero_point_energy_kJ_per_mol": 157.9, "symmetry_number": 2, "searched": {"relaxations by the learned potential": 88, "constitutions ranked by DFT": 1, "forms that DFT began to relax": 2}, "its_clusters_with_outer_waters": [{"hydrogen_bonds_given_to_the_outer_waters": 1, "hydrogen_bonds_taken_from_them": 2, "ωB97M-V_charge_on_them_e": -0.07, "ωB97M-V_chemical_potential_less_that_with_no_outer_waters_kJ_per_mol": 8.3}, {"hydrogen_bonds_given_to_the_outer_waters": 2, "hydrogen_bonds_taken_from_them": 2, "ωB97M-V_charge_on_them_e": -0.05, "ωB97M-V_chemical_potential_less_that_with_no_outer_waters_kJ_per_mol": 14.5}, {"hydrogen_bonds_given_to_the_outer_waters": 3, "hydrogen_bonds_taken_from_them": 3, "ωB97M-V_charge_on_them_e": -0.05, "ωB97M-V_chemical_potential_less_that_with_no_outer_waters_kJ_per_mol": 12.9}]}, {"species": "[Zn(CH₄N₂S)(H₂O)₅]²⁺", "spin": "singlet", "coordination_number": 6, "shape": "octahedral", "opposite_each_other": ["H₂O and H₂O", "H₂O and H₂O", "H₂O and S of CH₄N₂S"], "bonds_to_the_centre": [{"donor": "S of CH₄N₂S", "B3LYP-D4_lengths_Å": [2.429], "ωB97M-V_bond_orders": [0.25]}, {"donor": "H₂O", "B3LYP-D4_lengths_Å": [2.15, 2.154, 2.163, 2.168, 2.176], "ωB97M-V_bond_orders": [0.1, 0.1, 0.09, 0.1, 0.1]}], "ωB97M-V_charges_e": {"Zn": 1.52, "CH₄N₂S": 0.13, "H₂O, on average": 0.07}, "most_positive_proton": {"on": "O", "ωB97M-V_charge_e": 0.438, "B3LYP-D4_bond_length_Å": 0.972}, "ωB97M-V_levels_eV": {"highest filled": -9.331, "lowest empty": 0.323}, "ωB97M-V_dipole_D": 9.79, "ωB97M-V_SMD_solvation_energy_kJ_per_mol": -846.9, "CCSD_T1_diagnostic": 0.0115, "B3LYP-D4_zero_point_energy_kJ_per_mol": 486.0, "symmetry_number": 4, "searched": {"relaxations by the learned potential": 132, "constitutions ranked by DFT": 6, "forms that DFT began to relax": 6}, "other_forms": [{"form": "[Zn(CH₄N₂S)(H₂O)₄]²⁺", "spin": "singlet", "shape": "trigonal bipyramidal", "donors": {"S of CH₄N₂S": 1, "H₂O": 4}, "free_energy_above_it_with_no_outer_waters_kJ_per_mol": {"ωB97M-V": 1.1, "PBE0-D3(BJ)": -1.7, "r²SCAN-D4": 3.0, "LC-ωPBE-D3(BJ)": -5.0}}, {"form": "[Zn(CH₄N₂S)(H₂O)₃]²⁺", "spin": "singlet", "shape": "tetrahedral", "donors": {"S of CH₄N₂S": 1, "H₂O": 3}, "free_energy_above_it_with_no_outer_waters_kJ_per_mol": {"ωB97M-V": 10.4, "PBE0-D3(BJ)": 4.7, "r²SCAN-D4": 15.8, "LC-ωPBE-D3(BJ)": -1.2}}], "B3LYP-D4_harmonic_wavenumbers_cm⁻¹": "28 55 77 86 90 107 110 119 121 128 136 142 147 158 164 176 206 221 248 269 282 291 320 360 399 414 431 432 443 445 456 486 504 526 549 557 580 592 630 722 730 1061 1110 1397 1512 1573 1576 1580 1582 1591 1604 1625 3430 3543 3608 3676 3739 3746 3746 3749 3753 3817 3822 3824 3826 3830", "B3LYP-D4_atoms_Å": "Zn 0.000 0.000 0.000; N 0.667 1.895 -4.226; C 0.457 1.741 -2.915; N -0.216 2.681 -2.256; S 1.088 0.326 -2.147; H 1.150 1.179 -4.759; H 0.359 2.733 -4.716; H -0.322 2.631 -1.240; H -0.564 3.505 -2.742; O -0.297 2.077 0.576; O 1.877 -0.071 1.054; O -2.015 -0.067 -0.745; O 0.097 -2.154 -0.163; O -0.844 -0.469 1.941; H -0.298 -2.536 -0.963; H 2.531 0.604 0.811; H -1.318 -1.316 1.963; H 0.418 2.450 1.118; H -2.694 0.041 -0.058; H 0.989 -2.536 -0.107; H 1.778 -0.001 2.018; H -1.471 0.187 2.287; H -1.119 2.257 1.063; H -2.242 0.578 -1.435", "forms_compared_with_outer_waters": {"about": "Each is from its own search, and as DFT left it. Their free energies are by ωB97M-V and the learned potential's vibrations, and are unsure by about 10 kJ/mol. ", "forms": [{"form": "[Zn(CH₄N₂S)(H₂O)₅]²⁺", "spin": "singlet", "shape": "octahedral", "donors": {"S of CH₄N₂S": 1, "H₂O": 5}, "free_energy_kJ_per_mol": 0}, {"form": "[Zn(CH₄N₂S)(H₂O)₄]²⁺", "spin": "singlet", "shape": "trigonal bipyramidal", "donors": {"S of CH₄N₂S": 1, "H₂O": 4}, "free_energy_kJ_per_mol": 12}]}, "its_clusters_with_outer_waters": [{"hydrogen_bonds_given_to_the_outer_waters": 9, "hydrogen_bonds_taken_from_them": 3, "ωB97M-V_charge_on_them_e": 0.48, "B3LYP-D4_bonds_to_the_centre_Å": {"S of CH₄N₂S": [2.501], "H₂O": [2.12, 2.126, 2.182, 2.193, 2.194]}, "ωB97M-V_chemical_potential_less_that_with_no_outer_waters_kJ_per_mol": -11.5}], "the_first_cluster's_B3LYP-D4_atoms_Å": "Zn 0.000 0.000 0.000; N 0.498 3.254 -3.383; C 0.269 2.674 -2.200; N -0.673 3.172 -1.406; S 1.220 1.297 -1.756; H 1.190 2.871 -4.019; H -0.015 4.085 -3.671; H -0.818 2.779 -0.470; H -1.220 3.980 -1.694; O -0.676 1.784 1.059; O 1.827 -0.227 1.192; O -1.898 -0.048 -0.943; O 0.448 -1.822 -0.999; O -0.833 -1.047 1.739; H -0.374 -2.343 -1.161; H 2.437 0.537 1.073; H -1.807 -1.146 1.860; H -0.030 2.162 1.717; H -2.125 -0.983 -1.151; H 1.070 -2.391 -0.492; H 1.553 -0.180 2.146; H -0.477 -0.608 2.549; H -1.491 1.597 1.551; H -2.635 0.279 -0.365; O -2.079 -2.775 -1.362; H -2.386 -3.251 -2.148; H -2.325 -3.329 -0.581; O -0.032 -3.622 2.079; H -0.294 -2.672 1.979; H 0.816 -3.663 1.591; O 0.536 -3.805 4.770; H 1.180 -4.521 4.878; H 0.354 -3.768 3.797; O 3.084 2.193 0.800; H 4.025 2.416 0.723; H 2.706 2.303 -0.095; O 1.402 -1.370 5.763; H 0.818 -1.164 6.528; H 1.108 -2.255 5.439; O -3.967 0.627 0.676; H -3.896 -0.190 1.222; H -3.828 1.359 1.296; O 2.313 -2.910 0.704; H 2.389 -1.960 0.954; H 3.193 -3.189 0.411; O 1.197 2.720 2.749; H 1.133 3.646 3.030; H 1.967 2.672 2.137; O 0.710 0.087 3.620; H 0.995 -0.361 4.461; H 0.874 1.047 3.688; O -2.519 -4.072 0.988; H -1.606 -4.111 1.367; H -2.893 -4.962 1.076; O -3.475 -1.722 2.048; H -3.279 -2.628 1.703; H -3.743 -1.842 2.971; O -0.223 -0.710 7.950; H -0.903 -1.384 8.110; H -0.725 0.102 7.777"}], "notes_on_the_results": {"doubts": ["CH₄N₂S: In a cluster with outer waters: It has an imaginary wavenumber of 118i cm⁻¹, which was counted as real, so it may not be a minimum."]}, "run_times": ["a search by a learned potential (OrbMol-v2, with a cheap continuum), with single points by B3LYP-D4 in C-PCM water in PySCF, 3 runs (3 to 22 atoms): 18 to 226 s each on 8 vCPUs (AMD EPYC).", "relaxation of the likeliest forms by B3LYP-D4 in C-PCM water, in PySCF, 2 runs (19 to 24 atoms): 412 to 713 s each on 8 vCPUs (AMD EPYC, Intel Xeon).", "a search by a learned potential (OrbMol-v2, with a cheap continuum), with single points and forces by B3LYP-D4 in C-PCM water in PySCF, 2 runs (19 to 24 atoms): 164 to 327 s each on 8 vCPUs (AMD EPYC).", "relaxation of the likeliest forms by B3LYP-D4 in C-PCM water, in PySCF, 2 runs (3 to 8 atoms): 17 to 31 s each on 4 vCPUs (AMD EPYC).", "vibrations by B3LYP-D4 in C-PCM water, in PySCF, 2 runs (3 to 8 atoms): 5 to 77 s each on 4 vCPUs (AMD EPYC).", "def2-TZVPD single points in PySCF, in four functionals in SMD water, and in ωB97M-V also in C-PCM and a vacuum, 9 runs (3 to 24 atoms): 11 to 686 s each on 4 vCPUs (AMD EPYC).", "vibrations by B3LYP-D4 in C-PCM water, in PySCF, 5 runs (16 to 24 atoms): 155 to 765 s each on 16 vCPUs (AMD EPYC, Intel Xeon).", "a search of outer waters by a learned potential (OrbMol-v2, with a cheap continuum), 8 runs (44 to 60 atoms): 689 to 1,510 s each on 32 vCPUs (AMD EPYC).", "relaxation with outer waters by B3LYP-D4 in C-PCM water, in PySCF, 8 runs (44 to 60 atoms): 279 to 1,045 s each on 16 vCPUs (AMD EPYC).", "vibrations with outer waters by B3LYP-D4 in C-PCM water, in PySCF, 12 runs (44 to 60 atoms): 1,259 to 2,474 s each on 32 vCPUs (AMD EPYC, Intel Xeon).", "def2-TZVPD single points in PySCF, in three functionals in SMD water, 6 runs (44 to 55 atoms): 556 to 1,275 s each on 16 vCPUs (AMD EPYC, Intel Xeon).", "def2-TZVPD single points in PySCF, in three functionals in SMD water, 2 runs (57 to 60 atoms): 924 to 1,225 s each on 32 vCPUs (AMD EPYC)."]}